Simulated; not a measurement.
{"material": "Al₀.₁₈₇₅Ga₀.₈₁₂₅N/AlN on GaN(0001)", "family": "junctions of wurtzite nitrides and oxides", "design": {"substrate": "GaN", "face": "0001", "first": "Al0.1875Ga0.8125N", "second": "AlN"}, "junction": "Al₀.₁₈₇₅Ga₀.₈₁₂₅N/AlN on GaN(0001)", "substrate": "GaN", "face": "0001", "method": "VASP. Each layer is strained to the substrate's lattice and relaxed in r²SCAN+rVV10. Its band edges are HSE06's, plus the shift that spin–orbit coupling gives the valence edge in r²SCAN. A superlattice of the two, relaxed in r²SCAN, lines them up. An alloy's conduction edge is the centre of its lowest unfolded valley.", "check_against_measurements": {"summary": "Against ten measured wurtzite junctions, all with GaN or ZnO as one side, changes in the barrier for holes were worse than predicting none. That comes from ScAlN on GaN, which missed a second-hand value (Jin et al., 2020, as quoted by Lonergan et al., 2026) by 0.79 eV. Our DFT code gives the same barrier within 0.01, and the cause is unchecked. Scandium was left out of these rules after that was seen. The other nine missed by 0.07 on average, where their measured barriers average only 0.11 and none is over 0.25, so they miss the bar too. Of four barriers for electrons, two came out at about half the measured value, and one at over twice it. Larger barriers are unchecked, and the gaps weren't scored.", "properties": {"barrier for electrons": {"bar": "missed, with only four measured junctions against the six needed, which were 0.18 eV off on barriers that average 0.33", "least_change_taken_as_resolved": "0.35 eV"}, "barrier for holes": {"bar": "missed, with an error in a change of 0.25 eV, or 0.09 without one junction with scandium, where predicting no change has 0.17 and the bar is half of that", "least_change_taken_as_resolved": "0.35 eV"}}, "failed": {"barrier for holes, counting one junction with scandium, which was then left out of the family": "an error in a change of 0.25 eV, against a bar of 0.09 and 0.17 for predicting no change"}}, "limits": "The atoms are at rest and the interfaces abrupt. Each layer is taken as coherent and uniform, whether or not it could be grown so. This method's gaps are mostly too small, by up to about 0.3 eV in cubic III–V compounds, 0.5 in cubic II–VI ones and 0.9 in ZnO, so it can close a narrow gap that is really open. On this polar face the layers' polarisation gives them fields. The barriers are the steps at the interfaces, without those. An alloy's small cell can split its top valence bands without any strain, which lifts its valence edge. The small cell also mixes the valleys, so the conduction edge can lie 0.3 eV above the cell's lowest level, and is then uncertain by about 0.1. The line-up is the mean over two cuts of the alloy's cell, of which the first is shown.", "definition": "A barrier is the step in energy that a carrier meets in passing from the first layer into the second, as the mean of the superlattice's two interfaces. For electrons it is the second layer's conduction edge less the first's, and for holes the first layer's valence edge less the second's.", "barriers_eV": {"HSE06": {"electrons": 1.153, "holes": 0.352}, "HSE06 with spin–orbit coupling": {"electrons": 1.153, "holes": 0.355}}, "alignment_as_calculated": "of type I, with both carriers in the first layer", "fields_along_0001_in_the_superlattices_layers_MV_per_cm": [-5.0, 5.7], "first_layer": {"material": "Al0.1875Ga0.8125N", "cell": "one special quasirandom structure of 32 atoms", "unstrained_a_by_Vegards_law_A": 3.167, "mean_strain_in_plane_percent": 0.47, "strain_along_growth_axis_percent": -0.15, "mean_tensile_stress_in_plane_GPa": 2.3, "mean_bond_lengths_A": {"Al–N": 1.901, "Ga–N": 1.951}, "band_gap_eV": {"HSE06": 3.575, "HSE06 with spin–orbit coupling": 3.572}, "HSE06_valleys_above_conduction_edge_eV": {"Γ": [0.0], "U": [1.95, 1.97, 1.95], "K": [2.77], "M": [2.78, 2.81, 2.78]}, "r2SCAN_splitting_of_top_two_valence_bands_by_strain_and_the_cells_low_symmetry_eV": 0.005, "structure_before_relaxing": {"cell_A": [[6.364, 0.0, 0.0], [-3.182, 5.511, 0.0], [0.0, 0.0, 10.255]], "symbols": ["Al", "N", "Ga", "N", "Ga", "N", "Ga", "N", "Ga", "N", "Ga", "N", "Ga", "N", "Ga", "N", "Al", "N", "Ga", "N", "Ga", "N", "Ga", "N", "Ga", "N", "Al", "N", "Ga", "N", "Ga", "N"], "positions_A": [[0.0, 1.837, 1.282], [0.0, 1.837, 3.205], [1.591, 0.919, 3.846], [1.591, 0.919, 0.641], [0.0, 1.837, 6.409], [0.0, 1.837, 8.332], [1.591, 0.919, 8.973], [1.591, 0.919, 5.768], [-1.591, 4.593, 1.282], [-1.591, 4.593, 3.205], [0.0, 3.674, 3.846], [0.0, 3.674, 0.641], [-1.591, 4.593, 6.409], [-1.591, 4.593, 8.332], [0.0, 3.674, 8.973], [0.0, 3.674, 5.768], [3.182, 1.837, 1.282], [3.182, 1.837, 3.205], [4.773, 0.919, 3.846], [4.773, 0.919, 0.641], [3.182, 1.837, 6.409], [3.182, 1.837, 8.332], [4.773, 0.919, 8.973], [4.773, 0.919, 5.768], [1.591, 4.593, 1.282], [1.591, 4.593, 3.205], [3.182, 3.674, 3.846], [3.182, 3.674, 0.641], [1.591, 4.593, 6.409], [1.591, 4.593, 8.332], [3.182, 3.674, 8.973], [3.182, 3.674, 5.768]]}, "structure_after_relaxing": {"cell_A": [[6.364, 0.0, 0.0], [-3.182, 5.511, 0.0], [0.0, 0.0, 10.269]], "symbols": ["Al", "N", "Ga", "N", "Ga", "N", "Ga", "N", "Ga", "N", "Ga", "N", "Ga", "N", "Ga", "N", "Al", "N", "Ga", "N", "Ga", "N", "Ga", "N", "Ga", "N", "Al", "N", "Ga", "N", "Ga", "N"], "positions_A": [[-0.0, 1.835, 1.272], [-0.0, 1.837, 3.161], [1.592, 0.925, 3.822], [1.594, 0.958, 0.695], [0.0, 1.835, 6.41], [-0.0, 1.834, 8.36], [1.593, 0.921, 8.998], [1.591, 0.921, 5.773], [-1.593, 4.591, 1.283], [-1.626, 4.573, 3.236], [-0.0, 3.668, 3.833], [0.0, 3.636, 0.672], [-1.598, 4.591, 6.399], [-1.593, 4.596, 8.357], [-0.0, 3.674, 8.986], [0.0, 3.672, 5.783], [3.182, 1.838, 1.283], [3.182, 1.879, 3.182], [4.772, 0.925, 3.822], [4.77, 0.958, 0.695], [3.182, 1.842, 6.401], [3.182, 1.837, 8.351], [4.771, 0.921, 8.998], [4.773, 0.921, 5.773], [1.593, 4.591, 1.283], [1.626, 4.573, 3.236], [3.182, 3.668, 3.828], [3.182, 3.633, 0.667], [1.598, 4.591, 6.399], [1.593, 4.596, 8.357], [3.182, 3.672, 8.988], [3.182, 3.671, 5.726]]}}, "second_layer": {"material": "AlN", "cell": "four atoms", "unstrained_a_by_Vegards_law_A": 3.102, "mean_strain_in_plane_percent": 2.58, "strain_along_growth_axis_percent": -1.56, "mean_tensile_stress_in_plane_GPa": 11.5, "mean_bond_lengths_A": {"Al–N": 1.913}, "band_gap_eV": {"HSE06": 5.08, "HSE06 with spin–orbit coupling": 5.08}, "HSE06_valleys_above_conduction_edge_eV": {"Γ": [0.0], "U": [1.04, 1.04, 1.04], "K": [1.26], "M": [1.55, 1.55, 1.55]}, "r2SCAN_splitting_of_top_two_valence_bands_eV": 0.531, "structure_before_relaxing": {"cell_A": [[3.182, 0.0, 0.0], [-1.591, 2.756, 0.0], [0.0, 0.0, 4.895]], "symbols": ["Al", "N", "Al", "N"], "positions_A": [[0.0, 1.837, 1.224], [0.0, 1.837, 3.059], [1.591, 0.919, 3.671], [1.591, 0.919, 0.612]]}, "structure_after_relaxing": {"cell_A": [[3.182, 0.0, 0.0], [-1.591, 2.756, 0.0], [0.0, 0.0, 4.892]], "symbols": ["Al", "N", "Al", "N"], "positions_A": [[0.0, 1.837, 1.189], [-0.0, 1.837, 3.092], [1.591, 0.919, 3.635], [1.591, 0.919, 0.646]]}}, "superlattice_before_relaxing": {"cell_A": [[6.364, 0.0, 0.0], [-3.182, 5.511, 0.0], [0.0, 0.0, 30.08]], "symbols": ["Al", "N", "Ga", "N", "Ga", "N", "Ga", "N", "Ga", "N", "Ga", "N", "Ga", "N", "Ga", "N", "Al", "N", "Ga", "N", "Ga", "N", "Ga", "N", "Ga", "N", "Al", "N", "Ga", "N", "Ga", "N", "Al", "N", "Ga", "N", "Ga", "N", "Ga", "N", "Al", "N", "Ga", "N", "Ga", "N", "Al", "N", "Al", "N", "Al", "N", "Al", "N", "Al", "N", "Al", "N", "Al", "N", "Al", "N", "Al", "N", "Al", "N", "Al", "N", "Al", "N", "Al", "N", "Al", "N", "Al", "N", "Al", "N", "Al", "N", "Al", "N", "Al", "N", "Al", "N", "Al", "N", "Al", "N", "Al", "N", "Al", "N", "Al", "N"], "positions_A": [[-0.0, 1.835, 1.272], [-0.0, 1.837, 3.161], [1.592, 0.925, 3.822], [1.594, 0.958, 0.695], [0.0, 1.835, 6.41], [-0.0, 1.834, 8.36], [1.593, 0.921, 8.998], [1.591, 0.921, 5.773], [-1.593, 4.591, 1.283], [-1.626, 4.573, 3.236], [-0.0, 3.668, 3.833], [0.0, 3.636, 0.672], [-1.598, 4.591, 6.399], [-1.593, 4.596, 8.357], [-0.0, 3.674, 8.986], [-0.0, 3.672, 5.783], [3.182, 1.838, 1.283], [3.182, 1.879, 3.182], [4.772, 0.925, 3.822], [4.77, 0.958, 0.695], [3.182, 1.842, 6.401], [3.182, 1.837, 8.351], [4.771, 0.921, 8.998], [4.773, 0.921, 5.773], [1.593, 4.591, 1.283], [1.626, 4.573, 3.236], [3.182, 3.668, 3.828], [3.182, 3.633, 0.667], [1.598, 4.591, 6.399], [1.593, 4.596, 8.357], [3.182, 3.672, 8.988], [3.182, 3.671, 5.726], [-0.0, 1.835, 11.54], [-0.0, 1.837, 13.43], [1.592, 0.925, 14.09], [1.594, 0.958, 10.963], [-1.593, 4.591, 11.552], [-1.626, 4.573, 13.505], [-0.0, 3.668, 14.102], [0.0, 3.636, 10.941], [3.182, 1.838, 11.552], [3.182, 1.879, 13.45], [4.772, 0.925, 14.09], [4.77, 0.958, 10.963], [1.593, 4.591, 11.552], [1.626, 4.573, 13.505], [3.182, 3.668, 14.097], [3.182, 3.633, 10.936], [0.0, 1.837, 16.592], [0.0, 1.837, 18.495], [1.591, 0.919, 19.038], [1.591, 0.919, 16.049], [0.0, 1.837, 21.484], [0.0, 1.837, 23.387], [1.591, 0.919, 23.931], [1.591, 0.919, 20.941], [0.0, 1.837, 26.377], [0.0, 1.837, 28.28], [1.591, 0.919, 28.823], [1.591, 0.919, 25.834], [-1.591, 4.593, 16.592], [-1.591, 4.593, 18.495], [0.0, 3.674, 19.038], [0.0, 3.674, 16.049], [-1.591, 4.593, 21.484], [-1.591, 4.593, 23.387], [0.0, 3.674, 23.931], [0.0, 3.674, 20.941], [-1.591, 4.593, 26.377], [-1.591, 4.593, 28.28], [0.0, 3.674, 28.823], [0.0, 3.674, 25.834], [3.182, 1.837, 16.592], [3.182, 1.837, 18.495], [4.773, 0.919, 19.038], [4.773, 0.919, 16.049], [3.182, 1.837, 21.484], [3.182, 1.837, 23.387], [4.773, 0.919, 23.931], [4.773, 0.919, 20.941], [3.182, 1.837, 26.377], [3.182, 1.837, 28.28], [4.773, 0.919, 28.823], [4.773, 0.919, 25.834], [1.591, 4.593, 16.592], [1.591, 4.593, 18.495], [3.182, 3.674, 19.038], [3.182, 3.674, 16.049], [1.591, 4.593, 21.484], [1.591, 4.593, 23.387], [3.182, 3.674, 23.931], [3.182, 3.674, 20.941], [1.591, 4.593, 26.377], [1.591, 4.593, 28.28], [3.182, 3.674, 28.823], [3.182, 3.674, 25.834]]}, "superlattice_after_relaxing": {"cell_A": [[6.364, 0.0, 0.0], [-3.182, 5.511, 0.0], [0.0, 0.0, 30.08]], "symbols": ["Al", "N", "Ga", "N", "Ga", "N", "Ga", "N", "Ga", "N", "Ga", "N", "Ga", "N", "Ga", "N", "Al", "N", "Ga", "N", "Ga", "N", "Ga", "N", "Ga", "N", "Al", "N", "Ga", "N", "Ga", "N", "Al", "N", "Ga", "N", "Ga", "N", "Ga", "N", "Al", "N", "Ga", "N", "Ga", "N", "Al", "N", "Al", "N", "Al", "N", "Al", "N", "Al", "N", "Al", "N", "Al", "N", "Al", "N", "Al", "N", "Al", "N", "Al", "N", "Al", "N", "Al", "N", "Al", "N", "Al", "N", "Al", "N", "Al", "N", "Al", "N", "Al", "N", "Al", "N", "Al", "N", "Al", "N", "Al", "N", "Al", "N", "Al", "N"], "positions_A": [[-0.0, 1.836, 1.258], [0.0, 1.838, 3.156], [1.592, 0.926, 3.803], [1.593, 0.958, 0.684], [0.0, 1.834, 6.395], [0.0, 1.834, 8.358], [1.593, 0.922, 8.984], [1.591, 0.921, 5.768], [-1.594, 4.591, 1.273], [-1.626, 4.573, 3.235], [0.0, 3.668, 3.817], [-0.0, 3.637, 0.665], [-1.598, 4.592, 6.382], [-1.593, 4.596, 8.354], [0.0, 3.674, 8.971], [0.0, 3.671, 5.78], [3.182, 1.839, 1.268], [3.182, 1.879, 3.177], [4.772, 0.926, 3.803], [4.771, 0.958, 0.684], [3.182, 1.841, 6.384], [3.182, 1.837, 8.347], [4.771, 0.922, 8.984], [4.773, 0.921, 5.768], [1.594, 4.591, 1.273], [1.626, 4.573, 3.235], [3.182, 3.667, 3.814], [3.182, 3.633, 0.657], [1.598, 4.592, 6.382], [1.593, 4.596, 8.354], [3.182, 3.672, 8.973], [3.182, 3.671, 5.722], [0.0, 1.835, 11.526], [0.0, 1.836, 13.425], [1.592, 0.925, 14.079], [1.594, 0.958, 10.962], [-1.594, 4.592, 11.537], [-1.627, 4.572, 13.503], [0.0, 3.668, 14.086], [0.0, 3.636, 10.939], [3.182, 1.838, 11.539], [3.182, 1.879, 13.447], [4.772, 0.925, 14.079], [4.77, 0.958, 10.962], [1.594, 4.592, 11.537], [1.627, 4.572, 13.503], [3.182, 3.667, 14.086], [3.182, 3.632, 10.934], [-0.0, 1.836, 16.6], [-0.0, 1.836, 18.491], [1.592, 0.917, 19.043], [1.59, 0.921, 16.048], [-0.0, 1.837, 21.495], [-0.0, 1.838, 23.391], [1.591, 0.919, 23.951], [1.592, 0.918, 20.939], [-0.0, 1.836, 26.406], [-0.0, 1.835, 28.3], [1.592, 0.922, 28.864], [1.59, 0.919, 25.845], [-1.597, 4.589, 16.582], [-1.594, 4.591, 18.48], [-0.0, 3.675, 19.041], [-0.0, 3.67, 16.052], [-1.591, 4.593, 21.498], [-1.591, 4.593, 23.393], [-0.0, 3.674, 23.953], [-0.0, 3.675, 20.937], [-1.591, 4.595, 26.407], [-1.591, 4.597, 28.302], [-0.0, 3.673, 28.855], [-0.0, 3.674, 25.849], [3.182, 1.842, 16.589], [3.182, 1.839, 18.485], [4.772, 0.917, 19.043], [4.774, 0.921, 16.048], [3.182, 1.837, 21.498], [3.182, 1.837, 23.393], [4.773, 0.919, 23.951], [4.772, 0.918, 20.939], [3.182, 1.836, 26.403], [3.182, 1.834, 28.295], [4.772, 0.922, 28.864], [4.774, 0.919, 25.845], [1.597, 4.589, 16.582], [1.594, 4.591, 18.48], [3.182, 3.674, 19.047], [3.182, 3.669, 15.996], [1.591, 4.593, 21.498], [1.591, 4.593, 23.393], [3.182, 3.675, 23.952], [3.182, 3.674, 20.94], [1.591, 4.595, 26.407], [1.591, 4.597, 28.302], [3.182, 3.671, 28.85], [3.182, 3.675, 25.848]]}, "run_times": ["r²SCAN+rVV10 relaxation of a strained layer in VASP, 2 runs (4 to 32 atoms): 103 to 2,095 s each on 16 vCPUs (AMD EPYC, Intel Xeon).", "r²SCAN and HSE06 levels of a strained layer in VASP, 2 runs (4 to 32 atoms): 64 to 1,889 s each on 16 vCPUs (AMD EPYC, Intel Xeon).", "r²SCAN levels of a strained layer, without and with spin–orbit coupling, in VASP, 2 runs (4 to 32 atoms): 24 to 968 s each on 16 vCPUs (Intel Xeon).", "r²SCAN relaxation of the superlattice in VASP, 2 runs (96 atoms): 925 to 947 s each on 60 vCPUs (AMD EPYC, Intel Xeon)."]}